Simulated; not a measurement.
{"formula": "SrMoSbO6", "space_group": "P-31c", "property": "phonon spectrum", "method": {"name": "harmonic phonons by finite displacements in r²SCAN+U", "program": "The DFT code for the forces and phonopy 4.13 for the interpolation, with our own scripts for the force constants and sums", "known_error": "In our tests of r²SCAN on magnetic insulators, mostly with a U, the highest optical frequency at Γ, without any longitudinal shift, was typically 1% from the measured one and at worst 35% (17 crystals), and the entropy, which lacks the spins' part, up to 22% too low (4)."}, "notes": ["The force constants are from frozen waves at 6 distinct wavevectors, on a superlattice that is at least 10 Å across.", "Its magnetic state has less symmetry than its space group, as has any distortion that comes with it, which can split modes, and where it makes two kinds of one named point, the softer is listed.", "The LO–TO splitting is from Born charges and ε∞ found by perturbation theory with PBEsol+U, on the crystal as relaxed in PBEsol+U, with a U of 4.38 eV on Mo, so the longitudinal modes and the highest frequency are less sure than the rest.", "The optical frequencies at Γ are without the shift of the longitudinal modes.", "The sums over the modes are given whether or not the crystal survives to each temperature, and leave out anharmonicity, thermal expansion and the spins' part.", "An instability between the calculated wavevectors could be missed, as could a weak one to a uniform strain.", "The Debye temperature is that of a Debye spectrum with the same mean frequency, and can lie far from the usual one, which rests on the sound waves.", "The dispersion's lines are in the reciprocal axes of the conventional cell, and run from Γ up to the wave that doubles the primitive cell. A point with * is interpolated, which is least sure for the lowest branches, and can make a real mode imaginary. At ζ = 0 the longitudinal modes have their shift for that direction. The moments make some equivalent directions unlike. Each line is only one of those, and its indices don't say which.", "The values leave out spin–orbit coupling.", "The remaining notes are on the crystal's structure and ground state.", "The gap in r²SCAN+U may be too narrow, but a U on Mo or W can also open a gap in a crystal that is really a metal.", "r²SCAN+U can choose the wrong magnetic order, or give one to a crystal that really has none.", "A U can give moments to a compound with one d electron that really has none, as it does the metal SrVO₃, and VO₂, whose ions really pair."], "structure": {"cell": {"a": 5.324, "c": 10.585}, "sites": [["Sr", "2b", 0, 0, 0], ["Mo", "2c", "1/3", "2/3", 0.25], ["Sb", "2d", "2/3", "1/3", 0.25], ["O", "12i", 0.0013, 0.3878, 0.1464]], "relaxed_in": "r²SCAN+U (U = 2.7 eV on Mo)", "starting_structure": "a calculated one from the Alexandria database"}, "values": {"has_imaginary_modes": false, "highest_frequency_cm-1": 704, "optical_frequencies_at_gamma_cm-1": [61, 61, 93, 100, 100, 117, 117, 127, 129, 135, 173, 174, 178, 198, 201, 238, 250, 251, 267, 268, 273, 276, 277, 311, 311, 316, 317, 396, 397, 409, 411, 505, 505, 514, 514, 523, 524, 531, 532, 564, 568, 583, 645, 646, 651, 651, 656, 656, 692, 693, 694], "highest_longitudinal_frequency_at_gamma_cm-1": 695, "frequencies_at_zone_boundary_cm-1": {"A": [39, 39, 39, 39, 63, 63, 110, 110, 110, 110, 131, 131, 173, 173, 185, 185, 189, 189, 243, 243, 267, 267, 273, 273, 274, 274, 314, 314, 314, 314, 403, 403, 404, 404, 508, 508, 509, 509, 528, 528, 529, 529, 566, 566, 648, 648, 649, 649, 656, 656, 692, 692, 694, 694], "M": [45, 54, 66, 76, 92, 100, 103, 105, 112, 120, 130, 139, 176, 182, 184, 184, 190, 193, 225, 228, 231, 236, 250, 251, 280, 281, 332, 332, 350, 366, 414, 422, 455, 464, 490, 491, 515, 522, 537, 539, 550, 551, 574, 583, 618, 618, 648, 649, 652, 660, 665, 674, 698, 704], "L": [58, 58, 68, 68, 87, 87, 104, 106, 124, 125, 129, 129, 173, 174, 186, 186, 195, 197, 226, 226, 232, 232, 250, 250, 280, 280, 332, 332, 357, 357, 420, 422, 459, 460, 492, 492, 521, 521, 542, 543, 549, 550, 567, 567, 624, 624, 648, 649, 656, 657, 670, 670, 697, 697]}, "dispersion_cm-1": {"(ζ, 0, 0)": {"ζ = 0": [0, 0, 0, 61, 61, 93, 100, 100, 117, 127, 129, 129, 135, 173, 175, 178, 198, 201, 238, 250, 251, 267, 269, 273, 276, 277, 311, 316, 317, 340, 397, 409, 411, 449, 505, 507, 514, 514, 523, 531, 532, 564, 568, 583, 636, 646, 651, 651, 656, 656, 681, 692, 693, 694], "ζ = 1/4*": [35, 50, 56, 77, 92, 96, 106, 109, 114, 123, 127, 129, 134, 155, 180, 183, 191, 197, 232, 234, 238, 254, 264, 272, 280, 284, 321, 325, 345, 355, 417, 419, 427, 436, 507, 515, 516, 521, 528, 534, 551, 552, 572, 576, 631, 634, 648, 650, 654, 657, 665, 681, 696, 698], "ζ = 1/2": [45, 54, 65, 76, 92, 100, 103, 105, 112, 120, 130, 139, 176, 182, 184, 187, 191, 192, 225, 226, 229, 236, 250, 251, 280, 281, 331, 332, 349, 364, 419, 426, 454, 464, 491, 492, 515, 521, 537, 539, 550, 551, 573, 584, 618, 619, 648, 649, 652, 660, 666, 675, 696, 700]}, "(ζ, ζ, 0)": {"ζ = 0": [0, 0, 0, 61, 61, 93, 100, 100, 117, 127, 129, 129, 135, 173, 174, 179, 198, 201, 238, 250, 251, 268, 268, 273, 276, 277, 311, 316, 317, 341, 397, 409, 411, 448, 505, 507, 514, 514, 524, 531, 532, 564, 568, 583, 636, 645, 651, 651, 656, 656, 681, 692, 693, 694], "ζ = 1/3*": [72, 73, 83, 84, 99, 99, 101, 101, 118, 118, 126, 128, 171, 171, 190, 190, 196, 196, 210, 211, 233, 233, 272, 272, 292, 295, 295, 297, 361, 372, 418, 421, 480, 480, 494, 494, 496, 507, 535, 535, 539, 563, 569, 569, 617, 617, 650, 650, 659, 664, 670, 671, 698, 699], "ζ = 1/2": [45, 54, 65, 76, 92, 100, 103, 105, 112, 120, 130, 139, 176, 182, 184, 187, 191, 192, 225, 226, 229, 236, 250, 251, 280, 281, 331, 332, 349, 364, 419, 426, 454, 464, 491, 492, 515, 521, 537, 539, 550, 551, 573, 584, 618, 619, 648, 649, 652, 660, 666, 675, 696, 700]}, "(0, 0, ζ)": {"ζ = 0": [0, 0, 0, 61, 61, 93, 100, 100, 117, 117, 129, 133, 168, 173, 174, 178, 198, 201, 247, 250, 251, 267, 268, 273, 276, 277, 311, 311, 316, 317, 396, 397, 409, 411, 505, 505, 514, 514, 523, 524, 531, 532, 564, 568, 645, 646, 651, 651, 656, 656, 685, 692, 693, 694], "ζ = 1/4*": [20, 20, 34, 55, 55, 85, 104, 104, 115, 115, 130, 133, 170, 174, 177, 181, 194, 197, 244, 245, 259, 269, 270, 272, 275, 276, 312, 312, 316, 316, 398, 399, 407, 409, 506, 506, 512, 512, 525, 526, 530, 532, 564, 568, 646, 647, 650, 651, 656, 656, 688, 693, 693, 695], "ζ = 1/2": [39, 39, 39, 39, 63, 63, 110, 110, 110, 110, 131, 131, 173, 173, 185, 185, 189, 189, 243, 243, 267, 267, 273, 273, 274, 274, 314, 314, 314, 314, 403, 403, 404, 404, 508, 508, 509, 509, 528, 528, 529, 529, 566, 566, 648, 648, 649, 649, 656, 656, 692, 692, 694, 694]}}, "density_of_states": {"bin_width_cm-1": 40, "percent_of_modes": [1, 7, 9, 7, 9, 6, 6, 6, 4, 1, 5, 2, 6, 9, 4, 3, 11, 4]}, "mean_frequency_cm-1": 357, "mean_frequency_by_element_cm-1": {"Sr": 115, "Mo": 252, "Sb": 225, "O": 437}, "debye_temperature_of_the_mean_frequency_K": 685, "widest_gap_cm-1": 23, "branch_groups": [{"branches": 18, "range_cm-1": [0, 202], "kinetic_energy_percent": {"O": 33, "Sr": 32, "Sb": 20, "Mo": 15}}, {"branches": 12, "range_cm-1": [210, 373], "kinetic_energy_percent": {"O": 67, "Mo": 19, "Sb": 12}}, {"branches": 4, "range_cm-1": [396, 481], "kinetic_energy_percent": {"O": 94}}, {"branches": 20, "range_cm-1": [490, 704], "kinetic_energy_percent": {"O": 91}}], "zero_point_energy_meV_per_atom": 66.4, "vibrational_free_energy_meV_per_atom": {"50 K": 66, "100 K": 64, "200 K": 54, "298 K": 36, "600 K": -54, "1000 K": -229}, "vibrational_entropy_J_per_K_mol_atoms": {"50 K": 1.9, "100 K": 6.0, "200 K": 14.0, "298 K": 20.8, "600 K": 35.7, "1000 K": 47.8}, "isochoric_heat_capacity_J_per_K_mol_atoms": {"50 K": 3.7, "100 K": 8.4, "200 K": 15.0, "298 K": 18.9, "600 K": 23.1, "1000 K": 24.2}, "isochoric_specific_heat_at_298_K_J_per_g_K": 0.425, "mean_on_site_force_constant_N_per_m": {"Sr": 81, "Mo": 523, "Sb": 579, "O": 213}, "rms_displacement_along_one_axis_at_298_K_Å": {"Sr": 0.097, "Mo": 0.079, "Sb": 0.077, "O": 0.098}, "rms_displacement_along_one_axis_at_0_K_Å": {"Sr": 0.044, "Mo": 0.035, "Sb": 0.033, "O": 0.058}, "rms_displacement_by_axis_at_298_K_Å": {"Sr": {"c": 0.083, "perpendicular to c": 0.104}, "Mo": {"c": 0.09, "perpendicular to c": 0.072}, "Sb": {"c": 0.09, "perpendicular to c": 0.07}, "O": {"c": 0.099, "perpendicular to c": 0.097}}}, "ground_state": {"method": "r²SCAN+U", "program": "dft", "energy_above_hull_meV_per_atom": 89, "magnetic_order": "antiferromagnetic"}, "notes_on_the_results": {"notes": ["The zone's boundary is listed only where a wave doubles the cell. The softest mode there has 33% of its kinetic energy on Sb, 25% on O, 25% on Mo and 17% on Sr, and moves the atoms mostly perpendicular to c.", "The forces are those of its calculated antiferromagnetic order at 0 K."]}, "run_times": {"this_property": ["r²SCAN+U single point, 134 runs (spin-polarised): from 30 s (36 atoms, 48 k-points) to 2.2 min (72 atoms, 24 k-points) on 16 vCPUs, summing to 2.6 h.", "PBEsol+U single point, 3 runs (36 atoms, spin-polarised): from 11 s (24 k-points) to 22 s (72 k-points) on 16 vCPUs, summing to 53 s.", "PBEsol+U search for the lowest filling of the orbitals (36 atoms, 4 k-points, spin-polarised, light settings): 2.0 min on 4 vCPUs (AMD EPYC).", "PBEsol+U relaxation (36 atoms, 24 k-points, spin-polarised, 7 steps): 24 s on 16 vCPUs (AMD EPYC).", "PBEsol+U single point with band energies, 3 runs (36 atoms, 72 k-points, spin-polarised): from 21 s (bands at 10 k-points) to 39 s (bands at 55 k-points) on 16 vCPUs (AMD EPYC), summing to 94 s.", "PBEsol+U DFPT permittivity and Born charges with their ground state (36 atoms, 36 k-points, further k-points of its own for the field's response, spin-polarised): 1.8 min on 16 vCPUs (AMD EPYC).", "phonopy, phonon spectrum and thermal properties from given force constants (18 atoms): 22 s on 4 vCPUs (Intel Xeon).", "phonopy, phonon density of states from given force constants (18 atoms): 10 s on 4 vCPUs (Intel Xeon).", "phonopy, phonon dispersion from given force constants (18 atoms): 2 s on 4 vCPUs (Intel Xeon).", "Together these used 42 vCPU-hours."]}}